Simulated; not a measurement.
{"formula": "BiPS4", "space_group": "Ibca", "property": "a calculation that gave no result", "of": "a U for most anions' p and metals' d shells, and the gap", "method": {"name": "ACBN0, starting from the crystal as relaxed in r²SCAN+rVV10", "program": "Octopus 16.4", "in_general": "ACBN0 gives most anions' p shells and most metals' filled or filling d shells a U, from their Hartree–Fock energy, self-consistently in PBEsol without spin–orbit coupling. Its orbitals aren't orthogonalised, which can change gaps by 1 eV. A magnet starts from its ground state's order, and its orbitals' states aren't searched. On 67 crystals, four magnetic, our tests missed measured gaps by 0.5 eV on average, and by up to 2.4. Our own scripts read the gaps from them."}, "notes": ["Its times may leave out other runs that it had begun."], "structure": {"cell": {"a": 11.058, "b": 10.6, "c": 19.535}, "sites": [["Bi", "8e", 0, 0.25, 0.1059], ["Bi", "8e", 0, 0.25, 0.3624], ["P", "8c", 0.0366, 0, 0.25], ["P", "8d", 0.25, 0.2814, 0], ["S", "16f", 0.0707, 0.0046, 0.6646], ["S", "16f", 0.0958, 0.1108, 0.4964], ["S", "16f", 0.1409, 0.1584, 0.2578], ["S", "16f", 0.2404, 0.1738, 0.0864]], "relaxed_in": "r²SCAN+rVV10", "starting_structure": "a measured one from the Crystallography Open Database"}, "notes_on_the_results": {"notes": ["The calculation was stopped at our limit on time or memory, which doesn't show that ACBN0 fails here."]}, "run_times": {"this_calculation": ["Octopus, PBEsol ACBN0 self-consistent DFT+U ground state, unfinished (48 atoms, 2×2×2 k-mesh, 74×62×74 real-space grid): 24 s on 32 vCPUs (Intel Xeon)."]}}